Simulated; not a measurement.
{"formula": "RbEu(SO4)2", "space_group": "C2/c", "property": "magnetic ordering temperature, exchange couplings and magnons", "method": {"name": "r²SCAN+U (U = 5.4 eV on Eu) linear response, with a classical Monte Carlo", "program": "The DFT code and UppASD 6.0.2", "known_error": "Our tests had too few crystals with such spins to give its error."}, "notes": ["These values belong to the calculated collinear order, which may well not be the real one, and another order would have others.", "The spins are turned slightly, with all the electrons free to relax, and the energy is mapped on E = −Σ J e·e over pairs of unit vectors, so a positive J favours parallel spins.", "The response is on a k-mesh of 60 points, with 252 empty bands and a smearing of 0.05 eV.", "The Curie–Weiss temperature is much rougher than an ordering temperature, and can have the wrong sign where couplings compete.", "With the same couplings, quantum spins S would have mean-field and Curie–Weiss temperatures (S + 1)/S times as large as these classical ones.", "The model leaves out the spins' dipolar energy, which matters where they order at a few kelvin.", "With a U the couplings and magnons may still be too strong. Classical spins order too low, which can hide that in the temperature.", "The remaining notes are on the crystal's structure and ground state.", "r²SCAN puts Eu's filled 4f levels too high, which narrows the gap of a compound of divalent Eu or closes it, and its volume can be 5% too small. It also binds trivalent Eu too weakly, by about 0.6 eV for each Eu atom beyond its usual error, in our test against measurement.", "Beside the open 4f shell of trivalent Ce, Eu or Yb, the gap in r²SCAN usually opens at the 4f levels, and was 4 to 8 times too narrow in our tests on five oxides.", "r²SCAN can choose the wrong magnetic order, or give one to a crystal that really has none."], "caution": "Some of these results are doubtful; see the notes after them.", "values": {"curie_temperature_K": null}, "structure": {"cell": {"a": 13.48, "b": 5.395, "c": 9.569, "beta": 102.47}, "sites": [["Rb", "4c", 0.25, 0.25, 0], ["Eu", "4e", 0, 0.1733, 0.25], ["S", "8f", 0.0867, 0.2655, 0.612], ["O", "8f", 0.0221, 0.1959, 0.9092], ["O", "8f", 0.1061, 0.4928, 0.1848], ["O", "8f", 0.1169, 0.2792, 0.4724], ["O", "8f", 0.1443, 0.0654, 0.7017]], "relaxed_in": "r²SCAN", "starting_structure": "a calculated one from the Materials Project"}, "ground_state": {"method": "r²SCAN", "program": "dft", "energy_above_hull_meV_per_atom": 0, "magnetic_order": "ferromagnetic", "kind_of_order_is_decided_in_this_method": false}, "notes_on_the_results": {"notes": ["None of the figures below is given as a value, since its Eu has the moment of the trivalent ion, whose real orbital moment cancels its spin, so that the real crystal may lack the model's spins on Eu.", "In this calculation it is an insulator. Its spins are Eu 6.00 μB, with what they induce around them.", "The chief couplings in meV, each with the first atom's number of such neighbours: Eu–Eu −0.01 (2 at 5.14 Å), −0.02 (2 at 5.40 Å), −0.02 (2 at 5.94 Å).", "All of one atom's couplings add up to: Eu −0.11 meV. The model fades them out between 7 and 14 Å, and each sum is of the faded ones, though the chief couplings are given whole.", "Cooled in UppASD, the model ends in a spiral or canted state, 0.09 meV per spin below this order. In that state the Eu–Eu pairs at 5.40 Å that are parallel in this order have a mean cosine of −0.92, and the Eu–Eu pairs at 5.94 Å that are parallel in this order have a mean cosine of −0.92.", "In a classical Monte Carlo (UppASD) the cooled state orders at 0.03 K, against 0.24 K in mean field. That state isn't the collinear order that was calculated. Couplings from small turns may not hold so far from the calculated order, so they suggest only that turning some spins would lower it. In one direction its order has next to no stiffness, since its layers or chains are hardly coupled or since couplings cancel, and a lone layer or chain of such spins never quite orders. So the Monte Carlo's figure is only an estimate: the temperature at which the order spreads across the finite sample that was simulated, or across one of its layers. Whether and where the real crystal orders would depend on its anisotropy and on quantum fluctuations, which are left out. The Curie–Weiss temperature is −0.43 K.", "In our tests this response put near neighbours' couplings up to about 4 meV too far in favour of the order that it started from. With couplings as weak as these, that can decide whether the order is stable, and raise its temperature and its magnons' energies and speeds.", "The remaining notes are on the crystal's structure and ground state.", "Learned potentials relaxed some other structures of this formula and put them higher, and DFT didn't calculate them, so one may still be lower.", "Its Eu has a moment of about 6 μB, which marks it as trivalent, or nearly so. The real trivalent ion has no moment in its ground state, since its orbital moment, which is left out here, cancels its spin. r²SCAN also puts its one empty majority-spin 4f level at or just above the Fermi level, which closes any real gap or makes it far too narrow.", "The magnetic order is undecided, since the lowest states are too close to rank with confidence."]}, "run_times": {"this_property": ["r²SCAN+U single point (24 atoms, 50 k-points, spin-polarised, light settings): 11 s on 16 vCPUs (AMD EPYC).", "r²SCAN+U single point with exchange couplings (24 atoms, 60 k-points, spin-polarised): 3.3 min on 16 vCPUs (AMD EPYC).", "UppASD, classical Heisenberg Monte Carlo temperature scan with the model's ground state (2 spins and 64 couplings per cell, supercells of some thousands of spins): 47 s on 16 vCPUs (Intel Xeon).", "Together these used 69 vCPU-minutes."]}}